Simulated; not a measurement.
{"formula": "PbCeAuTe3", "space_group": "P2_1/m", "property": "magnetic ground state among collinear orders", "method": {"name": "r²SCAN+rVV10", "program": "dft", "known_error": "On compounds of Ce, Yb and the actinides in our tests, it told rightly whether a magnet has a net moment or is an antiferromagnet in 29 of 41, and gave moments to 30 of 43 that have no magnetic order. Its competing phases and elements may have used any of our builds. Put on one zero, their energies agreed within 0.13 meV per atom in nine of ten, but about one magnetic run in fifty ended in another state."}, "notes": ["The moments are spins alone, and a site's is that within a sphere whose radius is about 0.4 of its atom's shortest bond.", "The values with spin–orbit coupling rest on a further run, with no atom moved and the spins started along c. All the others leave it out. A small change in Ce's spin doesn't show that the coupling matters little.", "r²SCAN leaves the 4f electron of trivalent Ce at the Fermi level, which can make an insulator a metal. A partly filled 4f shell has several states in r²SCAN, and a calculation can end in one that is up to 0.1 eV per atom above the lowest.", "The ground state's band edges weren't searched for again with spin–orbit coupling, so its gap with that may be too wide. The ground state's two gaps alone don't show whether spin–orbit coupling has inverted the bands.", "Beside the open 4f shell of trivalent Ce, Eu or Yb, the gap in r²SCAN+rVV10 usually opens at the 4f levels, and was 4 to 8 times too narrow in our tests on five oxides.", "With spin–orbit coupling a gap in r²SCAN+rVV10 is usually too narrow, unless the bands are inverted, so it needn't be nearer the real one than the gap without.", "The moment on Ce is the spin alone, without the orbital moment, which opposes the spin and is usually larger."], "caution": "Some of these results are doubtful; see the notes after them.", "structure": {"cell": {"a": 4.372, "b": 11.496, "c": 7.689, "beta": 106.09}, "sites": [["Pb", "2e", 0.2063, 0.25, 0.4598], ["Ce", "2a", 0, 0, 0], ["Au", "2e", 0.5096, 0.25, 0.0585], ["Te", "2e", 0.9018, 0.25, 0.8151], ["Te", "4f", 0.3537, 0.5644, 0.7011]], "relaxed_in": "r²SCAN+rVV10", "starting_structure": "a calculated one from the Open Quantum Materials Database"}, "values": {"magnetic_order": "antiferromagnetic", "kind_of_order_is_decided_in_this_method": false, "net_moment_μB_per_formula_unit": 0.0, "site_moments_μB": {"Ce": [1.05, -1.05]}, "with_spin_orbit": {"sizes_of_spin_moments_μB": {"Ce": 1.04}}, "without_it_on_the_same_k_points": {"sizes_of_spin_moments_μB": {"Ce": 1.05}}, "list_of_orders": [{"order": "the ground state's order (spins opposed in all of the Ce–Ce pairs at 4.34 Å, all at 5.72 Å and half at 7.75 Å)", "energy_meV_per_magnetic_atom": -122}, {"order": "spins opposed in all of the Ce–Ce pairs at 4.34 Å, half at 5.72 Å and half at 7.75 Å", "energy_meV_per_magnetic_atom": -121}, {"order": "spins opposed in all of the Ce–Ce pairs at 4.34 Å, none at 5.72 Å and half at 7.75 Å", "energy_meV_per_magnetic_atom": -121}, {"order": "spins opposed in none of the Ce–Ce pairs at 4.34 Å, all at 5.72 Å and none at 7.75 Å", "energy_meV_per_magnetic_atom": -0.2}, {"order": "parallel spins", "energy_meV_per_magnetic_atom": 0}]}, "ground_state": {"method": "r²SCAN+rVV10", "program": "dft", "energy_above_hull_meV_per_atom": 64}, "notes_on_the_results": {"notes": ["By their coarse meshes of k-points, the list's energies can be several meV off.", "The crystal's relaxation began in space group Cmcm with 12 atoms in the primitive cell, and didn't keep that symmetry.", "The magnetic order is undecided, since the states that were compared may fill their orbitals differently. The values are for the one that ends lowest. Spins are opposed in all of the Ce–Ce pairs at 4.37 Å and in all at 5.75 Å.", "This is the lowest state, but for one that is told of below, found from ten collinear starts. The list's distances and energies, per Ce, are from rougher runs with fewer k-points, on the structure relaxed from parallel spins. With the two compared states relaxed and with the full k-points, this state lies 1.3 meV per Ce below parallel spins. The list leaves out further states, from −0.1 up. In the list, the states at −0.2 and 0 are metals.", "An earlier run with moments ended about 20 meV per atom below the ground state that is given, in a state of the electrons that the final runs didn't find again. So the crystal's energy is probably too high by about that, and the differences between its magnetic orders are in doubt.", "The list's differences are far larger than the final runs', so its states probably have other fillings of the orbitals, and those differences aren't couplings of the spins."]}}